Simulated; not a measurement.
{"formula": "TiCr3Ge2C2", "space_group": "P3m1", "property": "relaxed structure and formation energy", "method": {"name": "r²SCAN", "program": "dft", "known_error": "On magnetic metals in our tests, it missed measured formation enthalpies by 0.08 eV per atom and volumes by 2% on average. Its competing phases and elements may have used any of our builds. Put on one zero, their energies agreed within 0.13 meV per atom in nine of ten, but about one magnetic run in fifty ended in another state."}, "notes": ["A learned potential took the relaxation's first steps, and DFT finished it. No distortion of lower symmetry was looked for, except any that an order of spins or orbitals brings, so the crystal may be unstable against one.", "The hull is built from a list of measured and predicted phases of these elements, in the same method. Most of those were relaxed by a learned potential and then loosely by DFT, which in a few left the potential's cell as it was.", "In our tests the cohesive energies of 22 transition metals missed by 0.4 eV per atom on average, and a compound carries its elements' errors in proportion.", "The states at the Fermi level are averaged over about 0.1 eV.", "A label such as Cr1 counts that element's sites, in the structure's order.", "Our list of phases has no other structure of this formula, so none was compared.", "r²SCAN puts the magnetic metals Cr, Fe and Co too low in energy beside many of their compounds, so one that has been made can seem unstable, most of all where that element is among its competing phases. In our tests, the formation energies of CoSb, Co₂P, Zr₂Co, HfCo₂, FeGe, FeSi and Cr₃Si lay about 0.1 to 0.2 eV per atom above measured ones, but those of Pt's alloys with Cr or Fe (CrPt₃, FePt, FePt₃ and Fe₃Pt) lay about as far below.", "r²SCAN can give a metal moments that are too large, or that the real one lacks, and can choose the wrong order."], "values": {"formation_energy_eV_per_atom": -0.255, "energy_above_hull_meV_per_atom": 15, "cohesive_energy_eV_per_atom": 5.02, "band_gap_eV": 0.0, "states_at_fermi_level_per_eV_per_atom": 0.5, "unenhanced_sommerfeld_coefficient_mJ_per_K2_per_mol_of_atoms": 1.18, "density_g_per_cm3": 6.3, "volume_Å3_per_atom": 12.29, "magnetic_order": "ferrimagnetic", "kind_of_order_is_decided_in_this_method": true, "net_moment_μB_per_formula_unit": 1.81, "dimensions_of_bonding": 3, "is_polar": true, "nearest_neighbours_Å": {"Cr–C": 2.01, "Ti–C": 2.13, "Cr–Ge": 2.65}, "neighbours": {"Ti": "3 C at 2.13 Å, 3 Ge at 2.72 Å, 3 Cr at 2.81 Å and 6 Ti at 3.04 Å", "Cr1 and Cr2": "3 C at 2.02 to 2.03 Å, 3 Ge at 2.66 to 2.67 Å and 9 Cr (3 at 2.69 and 6 at 3.04 Å)", "Cr3": "3 C at 2.01 Å, 3 Ge at 2.65 Å, 3 Ti at 2.81 Å and 6 Cr at 3.04 Å", "Ge1": "6 Cr (3 at 2.65 and 3 at 2.66 Å) and 6 Ge at 3.04 Å", "Ge2": "3 Cr at 2.67 Å, 3 Ti at 2.72 Å and 6 Ge at 3.04 Å [anticuboctahedron]", "C1": "6 Cr (3 at 2.02 and 3 at 2.03 Å) [CCr₆ octahedron, angles 83 to 97°]", "C2": "3 Cr at 2.01 Å and 3 Ti at 2.13 Å [CCr₃Ti₃ octahedron, angles 85 to 98°]"}, "lowest_mixture_of_other_formulas": [{"formula": "Cr3GeC", "space_group": "Cmcm", "share_of_atoms": 0.625, "formation_energy_eV_per_atom": -0.04, "structure_is_from": "the Materials Project"}, {"formula": "TiC", "space_group": "Fm-3m", "share_of_atoms": 0.25, "formation_energy_eV_per_atom": -0.98, "structure_is_from": "the Materials Project"}, {"formula": "Ge", "share_of_atoms": 0.125}], "energy_above_that_mixture_meV_per_atom": 15}, "structure": {"cell": {"a": 3.037, "c": 12.308}, "sites": [["Ti", "1a", 0, 0, 0], ["Cr", "1a", 0, 0, 0.3326], ["Cr", "1b", "1/3", "2/3", 0.4979], ["Cr", "1b", "1/3", "2/3", 0.822], ["Ge", "1a", 0, 0, 0.6603], ["Ge", "1b", "1/3", "2/3", 0.1687], ["C", "1c", "2/3", "1/3", 0.4158], ["C", "1c", "2/3", "1/3", 0.9021]], "relaxed_in": "r²SCAN", "before_relaxation": {"source": "a calculated one, made by putting other elements into a structure from the Materials Project or the Crystallography Open Database and relaxing it with the learned potential PET-OMat", "space_group": "P3m1", "cell": {"a": 2.99, "c": 12.093}, "sites": [["Ti", "1a", 0, 0, 0], ["Cr", "1a", 0, 0, 0.3305], ["Cr", "1b", "1/3", "2/3", 0.4972], ["Cr", "1b", "1/3", "2/3", 0.8186], ["Ge", "1a", 0, 0, 0.6579], ["Ge", "1b", "1/3", "2/3", 0.1742], ["C", "1c", "2/3", "1/3", 0.4147], ["C", "1c", "2/3", "1/3", 0.9012]]}}, "notes_on_the_results": {"notes": ["Through its 3 C, Ti shares edges with 3 Cr, and corners with 6 Ti (Ti–C–Ti 91°) and 3 Cr. Through their 3 C, Cr1 and Cr2 each share edges with 3 Cr, and corners with 9 Cr (Cr–C–Cr 97 to 180°). Through its 3 C, Cr3 shares edges with 3 Ti, and corners with 3 Ti and 6 Cr (Cr–C–Cr 98°). That count leaves out Ge.", "The formation energy is relative to ω-Ti (lower in r²SCAN than its usual form), antiferromagnetic bcc Cr, diamond Ge and graphite."]}, "run_times": {"relaxation_and_ground_state": ["r²SCAN single point, 12 runs (8 atoms): from 11 s (128 k-points, spin-polarised) to 42 s (972 k-points, spin-polarised) on 4 vCPUs (AMD EPYC), summing to 4.1 min.", "r²SCAN single point, 14 runs (spin-polarised): from 13 s (16 atoms, 338 k-points, light settings) to 93 s (16 atoms, 384 k-points, light settings) on 16 vCPUs (AMD EPYC), summing to 7.9 min.", "r²SCAN relaxation, 8 runs (spin-polarised): from 17 s (8 atoms, 432 k-points, 7 steps) to 54 s (16 atoms, 192 k-points, 9 steps) on 16 vCPUs (AMD EPYC), summing to 4.4 min.", "r²SCAN single point, 4 runs (8 atoms, spin-polarised): from 79 s (676 k-points, light settings) to 2.0 min (972 k-points) on 4 vCPUs (AMD EPYC), summing to 6.3 min.", "r²SCAN single point with band energies (8 atoms, 1,024 k-points, bands at 231 k-points, spin-polarised): 24 s on 16 vCPUs (AMD EPYC).", "Together these used 4.1 vCPU-hours."]}}